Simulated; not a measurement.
{"formula": "Ba4SnTeI2", "space_group": "P2/m", "property": "orbital make-up of the electronic states", "method": {"name": "r²SCAN+rVV10, with Löwdin's projections of the states", "program": "our DFT code", "known_error": "In our tests on 61 crystals, our DFT code and VASP agreed within 0.05 eV on a centre and 1 point on a share nine times in ten, but another choice of orbitals often changes a share by 10 to 60% of itself, and typically moves a centre by 0.1 eV, or by 0.3 for an early metal's d and 0.7 for a metal's p."}, "notes": ["Our DFT code projects the states on free atoms' orbitals, made orthogonal by Löwdin's method, and our own script averages over energy, so counts and shares are approximate.", "A shell's centre is the mean energy of the middle 80% of its filled states, over all its element's atoms, and its marks are the means around their 10% and 90% points. Its count includes its share of the bonds, so a formally empty shell has one too.", "Energies are from the Fermi level, and states are counted down to −17 eV. A shell may have gaps between its marks, so its centre is a mean and needn't be a level. Weight in a distant band can pull a mark far out, and the centre too.", "Densities of states are of both spins, and are converged to about 5%, except beside narrow peaks and in dips. Those at the Fermi level are averaged over about 0.1 eV, so beside a steep edge they take in its tail.", "The rest of the states lies in shells that aren't named, such as most elements' outer s, or in no orbital, as between the atoms. Most metals' empty p shells aren't projected on, so their neighbours' counts and shares take in part of that weight.", "The empty d shell of Ba is projected on for the shares, and not for the counts.", "The d shell of Ba is wide enough to take in part of the neighbours' states, so its weight at the Fermi level can be too high.", "These states are calculated without spin–orbit coupling, which would split Ba 5p, I 5p, Sn 5p and Te 5p."], "caution": "The crystal's structure or ground state is in some doubt; see the notes after the results.", "values": {"filled_shells": {"Ba 5p": {"electrons_per_atom": 6.0, "centre_eV": -14.41, "lower_mark_eV": -14.9, "upper_mark_eV": -14.0}, "Sn 5s": {"electrons_per_atom": 1.7, "centre_eV": -6.05, "lower_mark_eV": -6.3, "upper_mark_eV": -5.6}, "Sn 5p": {"electrons_per_atom": 4.5, "centre_eV": -0.58, "lower_mark_eV": -1.6, "upper_mark_eV": -0.3}, "Te 5s": {"electrons_per_atom": 1.9, "centre_eV": -11.38, "lower_mark_eV": -12.4, "upper_mark_eV": -11.3}, "Te 5p": {"electrons_per_atom": 5.4, "centre_eV": -3.08, "lower_mark_eV": -3.4, "upper_mark_eV": -2.9}, "I 5p": {"electrons_per_atom": 5.7, "centre_eV": -4.89, "lower_mark_eV": -5.3, "upper_mark_eV": -4.6}}, "states_at_the_fermi_level_per_eV_per_atom": 0.13, "mean_states_per_eV_per_atom_in_ranges_from_the_fermi_level": {"−1.5 to 0 eV": 0.5, "−0.3 to 0 eV": 0.29, "0 to 0.3 eV": 0.13, "0 to 1.5 eV": 0.46}, "shares_at_the_fermi_level_percent": {"Ba 5d": 57, "Sn 5p": 39, "I 5p": 1, "the rest": 3}, "states_at_the_fermi_level_per_eV_per_atom_of_its_element": {"Ba 5d": 0.14, "Sn 5s": 0.0, "Sn 5p": 0.39, "Te 5s": 0.0, "Te 5p": 0.002, "I 5p": 0.005}}, "structure": {"cell": {"a": 8.742, "b": 5.059, "c": 8.684, "beta": 109.69}, "sites": [["Ba", "2m", 0.2485, 0, 0.7779], ["Ba", "2n", 0.2333, 0.5, 0.2234], ["Sn", "1a", 0, 0, 0], ["Te", "1e", 0.5, 0.5, 0], ["I", "1f", 0, 0.5, 0.5], ["I", "1g", 0.5, 0, 0.5]], "relaxed_in": "r²SCAN+rVV10", "starting_structure": "a calculated one from the Alexandria database"}, "ground_state": {"method": "r²SCAN+rVV10", "program": "our DFT code", "energy_above_hull_meV_per_atom": 13, "magnetic_order": "none"}, "notes_on_the_results": {"notes": ["Within 1.5 eV of the Fermi level the density of states, per eV and atom and averaged over about 0.1 eV, is highest (1.56) at −0.60 eV. It stays above half of that from −0.83 to −0.38 eV. Unaveraged, it is under 0.002, as in a gap or a very light band, from about −2.82 to −1.02 eV.", "The remaining notes are on the crystal's structure and ground state.", "The ground state's bands, in r²SCAN+rVV10, touch or overlap only slightly, and that functional can close a real gap."]}, "run_times": {"this_property": ["Our DFT code, r²SCAN+rVV10 single point with density of states, 2 runs (8 atoms, 175 k-points, 832-point k-mesh for the density of states): 24 to 62 s each on 16 vCPUs.", "Of these, the runs added for the analysis of the shells (methods run: r²SCAN+rVV10) used 17 vCPU-minutes.", "Of these, the runs added for the analysis of the Fermi level (methods run: r²SCAN+rVV10) used 6.4 vCPU-minutes.", "A calculation may also rest on runs that weren't added for it."]}}